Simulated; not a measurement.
{"subject": "2H-WS₂ with N on 1% of the S sites (3.7×10²⁰ cm⁻³)", "series": ["Dopants on 1% of the S sites of 2H-WS₂ (3.7×10²⁰ cm⁻³)", "N on S in 2H-WS₂"], "host": {"name": "2H-WS₂", "space_group": "P6_3/mmc", "conventional_vectors_ang": {"a": [3.17, 0.0, 0.0], "b": [-1.585, 2.746, 0.0], "c": [0.0, 0.0, 12.494]}, "about": "Its lattice was relaxed beforehand in our DFT code, with r²SCAN+rVV10. It's the bulk layered crystal, and not a monolayer. Where the cell has several layers, only one holds a dopant.", "conduction_edge_at": "0.53 of the way from Γ to K", "valence_edge_at": "Γ"}, "cell": {"about": "One neutral dopant in a periodic cell with the undoped lattice, so the dopants form an ordered array, all of them substitutional, with no pairs, clusters or compensating defects. It doesn't show whether so much can be dissolved, or how much of it would be active in a real sample. In particular, one neutral dopant can't form a negative DX centre by taking another's electron.", "formula": "W50S99N", "nearest_dopants_apart_ang": 12.5, "vectors_ang": [[0.0, 0.0, 12.494], [7.926, 13.729, 0.0], [-7.926, 13.729, 0.0]]}, "structure": {"method": "r²SCAN+rVV10 in VASP 6.6.1 (our patched build), on a k-mesh of 3×3×3, through Γ, with our own optimiser. PBEsol first relaxed 6 starts with no symmetry in a cell of 72 atoms: the dopant on its site, with its neighbours moved out or in, with a bond broken in either of two ways, and shaken. r²SCAN+rVV10 then relaxed the lowest few there, each with the symmetry that it nearly had, and the best once more with no symmetry and a bond stretched. The lowest, and up to three others that might be lower at this concentration, were then relaxed in this cell. A form with less symmetry is taken only if it's lower by about 0.03 eV. In r²SCAN+rVV10, a dopant whose valence differs from the replaced atom's began with a moment, and unless one is given lost it, or was lower without it. A hybrid's own relaxation, which wasn't run, might trap a carrier that this leaves free.", "site": "S site, beside 3 W", "point_group": "3m", "keeps_the_site's_symmetry": true, "dopant's_move_ang": 0.57, "bonds_ang": ["W 2.021", "W 2.021", "W 2.021"], "the_replaced_atom's_bonds_ang": ["W 2.409", "W 2.409", "W 2.409"], "atoms_near_the_dopant_ang": ["N 0.000 0.000 0.000", "W 0.000 1.735 1.037", "W 1.502 -0.867 1.037", "W -1.502 -0.867 1.037", "S 0.000 0.000 2.734", "S -1.554 2.699 -0.554", "S 1.560 -2.695 -0.554", "S 1.554 2.699 -0.554", "S 3.114 -0.004 -0.554", "S -1.560 -2.695 -0.554", "S -3.114 -0.004 -0.554", "W 3.165 1.827 1.003", "W -3.165 1.827 1.003", "W 0.000 -3.654 1.003", "S -1.578 2.744 2.565", "S 1.587 -2.738 2.565", "S 1.578 2.744 2.565", "S 3.165 -0.006 2.565", "S -1.587 -2.738 2.565", "S -3.165 -0.006 2.565", "S 0.000 1.827 -3.673", "S 1.582 -0.913 -3.673", "S -1.582 -0.913 -3.673"]}, "lattice_strain": {"method": "r²SCAN+rVV10 in VASP 6.6.1 (our patched build): the doped cell's stress, less the undoped cell's and corrected for the plane waves' cutoff and the forces left on its atoms, over the host's stiffness. This is the strain that would free the cell, to first order, averaged over the dopant's orientations. It includes the free carriers' own effect. The bands below are at the undoped lattice, and the gap's further change is the undoped host's under this strain, in r²SCAN+rVV10.", "known_error": "Against measured lattices, for 17 dopants in Si, Ge, diamond, GaAs, GaSb and two oxides, the median error in the strain over the dopants' density was 0.25 Å³, or 9%, with every sign right, which passed our check. In those oxides, Nb's in SrTiO₃ was 1% too large, and Sn's in In₂O₃ 37% too small. It has no layered host.", "mean_linear_strain_percent": -0.119, "by_axis_percent": {"across c": -0.041, "along c": -0.274}, "linear_strain_over_the_dopants'_density_ang3": -3.23, "gap's_further_change_eV": -0.014}, "bands": {"method": "Each method is a self-consistent run in VASP 6.6.1 (our patched build) on the structure above, with a Gaussian smearing of 0.08 eV and no spin–orbit coupling. Our own script unfolds its orbitals by projecting them on the host's Bloch states. A doped cell's band edge is where most of the weight of the host's edge state has gone, so the dopant's own states may lie in the gap beyond it. Where the dopant splits degenerate states, an edge or valley is the mean of those that fold onto one k-point of the cell. Changes are from the same cell with no dopant, and an edge's own shift is against the mean potential at the cores of the host's atoms beyond the dopant's neighbours. A share on an atom is that of the weight within all the atoms' spheres. Carriers count as free where over half of their orbital (or 35%, if that gives a whole number of them) lies on the host's few states nearest the edge, or nearly all on its nearest dozen, and the edge itself holds some. Two filled orbitals that share one such state evenly count as one. The plane waves reach 430 eV, with the PAW files N_GW, S_GW and W_sv. The undoped host's Fermi surface for that many carriers comes from fine k-meshes of its primitive cell, in the same method, at 0 K, and gives the rigid bands' values. The unfolded band's shift and slope at one pair of k-points then give the values with the dopant, and those with the same carriers in a uniform background in its place. Those points lie away from the array's Bragg planes, on HSE06's surface for the nearest of 0.5, 1, 2 or 3 carriers in the cell. An ordered array also slows an orbital just by mixing in the host's states that it folds nearby, as a random alloy wouldn't. So the slope is divided by that which the same mixture of up to 14 of the nearest would have in the rigid bands. The Fermi level and the edges keep the array's repulsion between those states, except among nearly level ones, whose mean is taken. The optical mass is ne²/ε₀ωp², with ωp unscreened, so a measured plasma edge lies lower by about √ε∞. It has no enhancement by phonons. None of these functionals has the carriers' dynamical screening, which narrows a real doped crystal's gap, and only the hybrid has part of their exchange.", "known_error": "The masses missed our check against measured plasma energies: for 10 pairs of host and dopant, HSE06's median error was 32%, and the meta-GGAs' 19 to 34%. In HSE06, Mo in In₂O₃ got no mass, and counts as a miss. P in Ge was within 1%, Sn in In₂O₃ about 10% too light, C in GaAs 45% too heavy, and Nb in SrTiO₃ 65% too light. Two labs' masses for Al in ZnO themselves differ by a factor of 1.8. The rise of the absorption edge, or of the Fermi level over the valence edge, missed our check: for 10 donors in oxides and GaN, HSE06's was always above the measured one, by a median of 0.24 eV, or 82%, and the meta-GGAs' by 0.23 to 0.29 eV. It had the right order in 39 of the 41 pairs of one lab's samples that differ by over 0.05 eV. The gap's narrowing by carriers missed our check: for Si in β-Ga₂O₃ and Zn in GaAs, HSE06 gave only about 12% of that inferred from measurements, and the meta-GGAs about 5%. In our tests on F in ZnO and Al in Si, a cutoff of 620 eV with finer grids moved the meta-GGAs' change of gap, Fermi level and mass by at most 1%. For Al in 54 atoms of Si, a finer k-mesh moved HSE06's by 3%, 1% and under 1%. The array's shape matters. For 147 dopants in two shapes of cell, scaled to one concentration, r²SCAN's change of gap differed by a median of 0.012 eV (28% of it), and for one in ten by over 0.04 eV, or more than its own size. Between two shapes of cell, for 120 donors and acceptors in r²SCAN, the dopant's effect on the Fermi level differed by a median of 0.006 eV (2% of its depth), and for one in ten by over 0.04 eV (9%). Its effect on the mass differed by under 4% of the mass for nine in ten. ", "r²SCAN, a meta-GGA": {"k_mesh": "3×3×3, through Γ", "spin": "It was run without spin.", "outcome": "Each dopant gives 1 free hole to the host's valence band, or 3.7×10²⁰ cm⁻³.", "undoped_gap_eV": 1.149, "gap_change_eV": -0.073, "conduction_edge": {"shift_eV": 0.03, "weight_kept_percent": 97, "on_the_dopant_percent": 0.1}, "valence_edge": {"shift_eV": 0.103, "weight_kept_percent": 86, "on_the_dopant_percent": 3.8, "split_between": [{"shift_eV": -0.536, "weight_percent": 12}, {"shift_eV": 0.103, "weight_percent": 86}]}, "next_valleys": [{"band": "conduction", "at": "0.25 of the way from K to H", "from_the_edge_when_undoped_eV": 0.169, "change_eV": -0.042}], "free_holes": {"with_the_dopant": {"fermi_level_below_the_valence_edge_eV": 0.192, "fermi_level_below_the_conduction_edge_eV": 1.268, "optical_mass_in_electron_masses": 0.859, "unscreened_plasma_energy_eV": 0.768}, "undoped_in_a_uniform_background": {"gap_change_eV": 0.005, "fermi_level_below_the_valence_edge_eV": 0.268, "optical_mass_in_electron_masses": 0.707, "unscreened_plasma_energy_eV": 0.847}, "undoped_with_rigid_bands": {"fermi_level_below_the_valence_edge_eV": 0.268, "optical_mass_in_electron_masses": 0.705, "optical_mass_by_axis": {"across c": 0.678, "along c": 0.768}, "unscreened_plasma_energy_eV": 0.848, "states_at_the_fermi_level_per_eV_cm3": 2.1e+21}, "rigid_bands'_change_with_spin_orbit_coupling": {"fermi_level's_depth_eV": -0.001, "optical_mass_percent": 0}}, "band_at_the_fermi_surface": {"slope_over_the_undoped_band's": 0.82, "with_only_the_seven_nearest_put_down_to_the_array": 0.77, "with_the_array's_own_slowing": 0.49, "weight_kept_percent": 55, "on_the_dopant_percent": 8.8, "mostly_in_its_shell": "p", "on_the_replaced_atom_when_undoped_percent": 0.3}, "notes": ["The mass with the dopant is rough, and may change much with the cell, since the band keeps only 55% of its weight at the sampled k-points."]}, "TASK, a meta-GGA made for band gaps": {"k_mesh": "3×3×3, through Γ", "spin": "It was run without spin.", "outcome": "Each dopant gives 1 free hole to the host's valence band, or 3.7×10²⁰ cm⁻³.", "undoped_gap_eV": 1.373, "gap_change_eV": -0.082, "conduction_edge": {"shift_eV": 0.028, "weight_kept_percent": 97, "on_the_dopant_percent": 0.1}, "valence_edge": {"shift_eV": 0.111, "weight_kept_percent": 86, "on_the_dopant_percent": 3.8, "split_between": [{"shift_eV": -0.553, "weight_percent": 12}, {"shift_eV": 0.111, "weight_percent": 86}]}, "next_valleys": [{"band": "conduction", "at": "0.25 of the way from K to H", "from_the_edge_when_undoped_eV": 0.023, "change_eV": -0.04}], "free_holes": {"with_the_dopant": {"fermi_level_below_the_valence_edge_eV": 0.2, "fermi_level_below_the_conduction_edge_eV": 1.491, "optical_mass_in_electron_masses": 0.805, "unscreened_plasma_energy_eV": 0.794}, "undoped_in_a_uniform_background": {"gap_change_eV": 0.003, "fermi_level_below_the_valence_edge_eV": 0.279, "optical_mass_in_electron_masses": 0.68, "unscreened_plasma_energy_eV": 0.864}, "undoped_with_rigid_bands": {"fermi_level_below_the_valence_edge_eV": 0.28, "optical_mass_in_electron_masses": 0.679, "optical_mass_by_axis": {"across c": 0.65, "along c": 0.746}, "unscreened_plasma_energy_eV": 0.864, "states_at_the_fermi_level_per_eV_cm3": 2e+21}}, "band_at_the_fermi_surface": {"slope_over_the_undoped_band's": 0.84, "with_only_the_seven_nearest_put_down_to_the_array": 0.79, "with_the_array's_own_slowing": 0.49, "weight_kept_percent": 55, "on_the_dopant_percent": 8.6, "mostly_in_its_shell": "p", "on_the_replaced_atom_when_undoped_percent": 0.3}, "notes": ["The mass with the dopant is rough, and may change much with the cell, since the band keeps only 55% of its weight at the sampled k-points."]}, "LAK, a meta-GGA made for gaps and bonding": {"k_mesh": "3×3×3, through Γ", "spin": "It was run without spin.", "outcome": "Each dopant gives 1 free hole to the host's valence band, or 3.7×10²⁰ cm⁻³.", "undoped_gap_eV": 1.193, "gap_change_eV": -0.075, "conduction_edge": {"shift_eV": 0.03, "weight_kept_percent": 97, "on_the_dopant_percent": 0.1}, "valence_edge": {"shift_eV": 0.105, "weight_kept_percent": 87, "on_the_dopant_percent": 3.5, "split_between": [{"shift_eV": -0.564, "weight_percent": 11}, {"shift_eV": 0.105, "weight_percent": 87}]}, "next_valleys": [{"band": "conduction", "at": "0.25 of the way from K to H", "from_the_edge_when_undoped_eV": 0.164, "change_eV": -0.039}], "free_holes": {"with_the_dopant": {"fermi_level_below_the_valence_edge_eV": 0.203, "fermi_level_below_the_conduction_edge_eV": 1.321, "optical_mass_in_electron_masses": 0.818, "unscreened_plasma_energy_eV": 0.787}, "undoped_in_a_uniform_background": {"gap_change_eV": 0.002, "fermi_level_below_the_valence_edge_eV": 0.277, "optical_mass_in_electron_masses": 0.688, "unscreened_plasma_energy_eV": 0.859}, "undoped_with_rigid_bands": {"fermi_level_below_the_valence_edge_eV": 0.277, "optical_mass_in_electron_masses": 0.687, "optical_mass_by_axis": {"across c": 0.664, "along c": 0.738}, "unscreened_plasma_energy_eV": 0.859, "states_at_the_fermi_level_per_eV_cm3": 2.1e+21}}, "band_at_the_fermi_surface": {"slope_over_the_undoped_band's": 0.84, "with_only_the_seven_nearest_put_down_to_the_array": 0.79, "with_the_array's_own_slowing": 0.51, "weight_kept_percent": 57, "on_the_dopant_percent": 8.1, "mostly_in_its_shell": "p", "on_the_replaced_atom_when_undoped_percent": 0.3}, "notes": ["The mass with the dopant is rough, and may change much with the cell, since the band keeps only 57% of its weight at the sampled k-points."]}, "no_result": {"HSE06": "It wasn't run in this cell."}, "agreement": "The methods agree on the number of free carriers. At the undoped lattice the gap narrows in r²SCAN, TASK and LAK. Against the rigid bands', the optical mass rises in r²SCAN, TASK and LAK."}, "run_times": ["PBEsol relaxation of a doped cell in VASP, 6 runs (72 atoms): 613 to 1,870 s each on 8 vCPUs (AMD EPYC).", "r²SCAN+rVV10 relaxation of a doped cell in VASP, 3 runs (72 to 150 atoms): 2,134 to 12,765 s each on 32 vCPUs (AMD EPYC, Intel Xeon).", "r²SCAN bands of the doped cell in VASP (150 atoms): 6,604 s on 32 vCPUs (AMD EPYC).", "r²SCAN bands of the undoped cell in VASP (150 atoms): 3,529 s on 32 vCPUs (AMD EPYC).", "r²SCAN bands of the undoped cell with carriers in a uniform background in VASP (150 atoms): 2,149 s on 32 vCPUs (AMD EPYC).", "TASK bands of the doped cell in VASP (150 atoms): 3,178 s on 32 vCPUs (AMD EPYC).", "TASK bands of the undoped cell in VASP (150 atoms): 3,402 s on 32 vCPUs (AMD EPYC).", "TASK bands of the undoped cell with carriers in a uniform background in VASP (150 atoms): 2,671 s on 32 vCPUs (AMD EPYC).", "LAK bands of the doped cell in VASP (150 atoms): 2,904 s on 32 vCPUs (Intel Xeon).", "LAK bands of the undoped cell in VASP (150 atoms): 3,107 s on 32 vCPUs (AMD EPYC).", "LAK bands of the undoped cell with carriers in a uniform background in VASP (150 atoms): 2,938 s on 32 vCPUs (AMD EPYC).", "r²SCAN+rVV10 stress of the doped cell in VASP (150 atoms): 6,223 s on 32 vCPUs (AMD EPYC).", "r²SCAN+rVV10 stress of the undoped cell in VASP (150 atoms): 4,651 s on 32 vCPUs (AMD EPYC)."]}